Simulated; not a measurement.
{"fragment": "CH3CC", "formula": "C3H3", "face": "Co(0001)", "about": "Part of a network of reactions for the thermal atomic layer deposition of Co on itself. The slab was cut from the crystal at rev-vdW-DF2's lattice (a = 2.478, c = 4.003 Å), and is 6.0 Å thick, with its lowest 50% of atoms held. It's a magnet in rev-vdW-DF2, with up to 1.7 μB on an atom, and the learned potentials that proposed its structures take no spin. In rev-vdW-DF2's tests of this slab with Cl, CO and an adatom, a finer k-mesh than the energies' moved an energy of adsorption by up to 0.02 eV (1.2%), a wider cell (where the site was the same) by 0.01 eV (0.7%), and more held layers by 0.02 eV (0.9%), where the percentages are of those energies' mean size. r²SCAN+rVV10 makes the clean slab a stronger magnet than rev-vdW-DF2 does (1.80 μB an atom against 1.67), and can stand apart on it: counted from CH₄ and H₂, it puts a C atom 0.67 eV higher, against at most 0.13 on the pure metals without spin.", "method": "Plane-wave PAW DFT. rev-vdW-DF2 made the structures and vibrations, from starts that learned potentials proposed, and r²SCAN+rVV10, optB88-vdW and RPBE are single points on those structures. optB88-vdW is close kin to rev-vdW-DF2, so their agreement shows little, and RPBE has no dispersion, so it binds large fragments too weakly. A star marks what is adsorbed. Each fragment is alone in its cell on a clean face, where a film that grows is crowded and rough. Energies are electronic, with no zero-point energy unless they say so. The slab is Co64, with its lowest 32 atoms held, in a cell of 0.85 nm² by 22.5 Å, with a dipole correction. Its k-mesh is 2×2 shifted for structures and 3×3 shifted for energies, which are extrapolated from a Gaussian smearing of 0.2 eV. Each energy had a search for lower electronic states. rev-vdW-DF2's also tested for a magnet, and the other methods have spin only where it found one. Free molecules and solids were relaxed in rev-vdW-DF2 too, in cells and meshes of their own, and each method has one cutoff for them and the slab. Atoms count as bonded within 1.22 times the sum of their covalent radii plus 0.1 Å, and hollows of different stacking aren't told apart. Wavenumbers are with the slab held still, so by the reduced mass the stretch of a bond to one of its atoms is too low, by up to about half where that atom is much the lighter.", "search": "The learned potential PET-MAD relaxed 112 starts, which were made by docking it at random sites. It then tried 64 changes to the lowest. Another learned potential relaxed 144 more starts. DFT relaxed 2 of the proposed structures.", "known_errors": ["Against 9 binding energies of H, O and small molecules on Ru, Rh and Ir, derived from measurements, the mean absolute error was 0.33 eV (29% of the mean size) in rev-vdW-DF2, 0.49 (43%) in r²SCAN+rVV10, 0.33 (29%) in optB88-vdW and 0.29 (25%) in RPBE. In rev-vdW-DF2, all of them were too strong. RPBE's error is mostly that of NH₃ and two alkanes, which it binds too weakly or not at all. In rev-vdW-DF2, 7 differences between them of over 0.2 eV (0.61 on average) were 25% off, and 100% had the right sign. So rev-vdW-DF2 missed our pass mark (0.2 eV and 25%, with differences under 50% off and 85% right in sign). Trends between faces are barely tested. No measured case had a halogen, a precursor or a large ligand, or was on Mo or a compound.", "A random 75 early fragments were searched again, about three times as hard and from another seed. In rev-vdW-DF2 that found a state over 0.1 eV lower (3% of a mean formation energy) in 6 of them, by at most 0.8 eV. The larger ones among them had had about 50 to 65 starts on PET-MAD, where later ones have 112."], "formation_energy_eV": {"reaction": "3 CH4(g) → CH3CC* + 4.5 H2(g)", "rev-vdW-DF2": 2.79, "r²SCAN+rVV10": 3.25, "optB88-vdW": 2.86, "RPBE": 3.89, "range": "1.10 eV, 34% of their mean size (0.46 eV without RPBE)", "signs": "agree"}, "in_rev-vdW-DF2": {"bonded": "C to 3 Co (×2)", "bonds_to_the_slab_Å": {"C1–Co(s)": [1.83, 1.94, 1.94], "C2–Co(s)": [2.1, 2.1, 2.1]}, "own_bonds_Å": {"C1–C2": 1.37, "C2–C3": 1.5, "C3–H4": 1.1, "C3–H5": 1.1, "C3–H6": 1.1}, "bader_charge_e": -0.77, "bader_charges_e": {"C1": -0.55, "C2": -0.35, "C3": 0.05, "H4": 0.03, "H5": 0.03, "H6": 0.02}, "work_function_eV": {"clean": 5.21, "with_it": 4.73}, "d_band_centre_of_the_bonded_atoms_when_clean_eV": -1.39, "moment_of_the_cell_μB": {"clean": 106.89, "with_it": 105.09}, "largest_move_of_a_slab_atom_Å": 0.11, "wavenumbers_cm-1": "112 129 149 281 313 324 396 567 905 964 1024 1336 1401 1412 1424 2931 2996 3010", "poses_and_their_eV_above_it_on_the_structures_mesh": [["C to 3 Co (×2)", 0.0], ["C to 3 Co (×2)", 0.05]], "structure_Å": "C1 0.00 0.00 1.20; C2 -1.14 0.66 1.55; C3 -1.72 0.99 2.90; H4 -1.93 0.06 3.45; H5 -0.99 1.58 3.47; H6 -2.65 1.57 2.83; Co(s) 1.26 -0.73 0.08; Co(s) 0.00 1.54 0.02; Co(s) -1.33 -0.77 0.02; Co(s) -2.46 1.42 0.09"}, "run_times": ["a search for a fragment's poses with the learned potential PET-MAD (70 atoms): 377 s on 16 vCPUs (Intel Xeon).", "relaxations with a learned potential, and not DFT (70 atoms): 15 s on one shared H100.", "rev-vdW-DF2 relaxation of a slab, 3 runs (64 to 70 atoms): 82 to 758 s each on 16 vCPUs (AMD EPYC, Intel Xeon).", "rev-vdW-DF2 single point on a slab, with a search for lower electronic states, 3 runs (64 to 70 atoms): 138 to 294 s each on 16 vCPUs (AMD EPYC, Intel Xeon).", "r²SCAN+rVV10 single point on a slab, with a search for lower electronic states, 2 runs (64 to 70 atoms): 241 to 323 s each on 16 vCPUs (AMD EPYC).", "optB88-vdW single point on a slab, with a search for lower electronic states, 2 runs (64 to 70 atoms): 145 to 277 s each on 16 vCPUs (AMD EPYC, Intel Xeon).", "RPBE single point on a slab, with a search for lower electronic states, 2 runs (64 to 70 atoms): 124 to 177 s each on 16 vCPUs (AMD EPYC).", "rev-vdW-DF2 force constants of an adsorbate by finite differences in the DFT code (70 atoms): 1,663 s on 16 vCPUs (Intel Xeon)."]}